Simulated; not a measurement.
{"formula": "Li4CoCrO6", "space_group": "C2", "property": "relaxed structure and formation energy", "method": {"name": "r²SCAN+U (U = 2.3 eV on Co and 1 eV on Cr)", "program": "dft", "known_error": "On oxides and halides with a U in our tests, it missed measured formation enthalpies by 0.03 eV per atom and volumes by 1% on average. Its competing phases and elements may have used any of our builds. Put on one zero, their energies agreed within 0.13 meV per atom in nine of ten, but about one magnetic run in fifty ended in another state."}, "notes": ["A learned potential took the relaxation's first steps, and DFT finished it. No distortion of lower symmetry was looked for, except any that an order of spins or orbitals brings, so the crystal may be unstable against one.", "The hull is built from a list of measured and predicted phases of these elements, in the same method. Most of those were relaxed by a learned potential and then loosely by DFT, which in a few left the potential's cell as it was.", "The energies of the metals with a U, and of O₂, F₂ and Cl₂, each have a shift that is fitted to measured formation enthalpies.", "A label such as Li1 counts that element's sites, in the structure's order.", "The formation energy is relative to bcc Li, Co's fitted energy, Cr's fitted energy and O₂'s fitted energy.", "Our list of phases has no other structure of this formula, so none was compared.", "In our tests on oxides, the gap in r²SCAN with a U missed measured ones by 0.5 eV on average, and was about as often too wide as too narrow.", "r²SCAN+U can choose the wrong magnetic order, or give one to a crystal that really has none."], "caution": "Some of these results are doubtful; see the notes after them.", "structure": {"cell": {"a": 4.949, "b": 8.425, "c": 5.008, "beta": 110.14}, "sites": [["Li", "2a", 0, 0, 0], ["Li", "2a", 0, 0.3183, 0], ["Li", "2a", 0, 0.655, 0], ["Li", "2b", 0, 0.1637, 0.5], ["Co", "2b", 0, 0.4907, 0.5], ["Cr", "2b", 0, 0.8341, 0.5], ["O", "4c", 0.2177, 0.658, 0.7249], ["O", "4c", 0.2461, 0.3411, 0.7273], ["O", "4c", 0.2459, 0.4788, 0.2761]], "relaxed_in": "r²SCAN+U (U = 2.3 eV on Co and 1 eV on Cr)", "before_relaxation": {"source": "a calculated one from the Open Quantum Materials Database", "space_group": "C2", "cell": {"a": 4.947, "b": 8.462, "c": 4.993, "beta": 109.9}, "sites": [["Li", "2a", 0, 0, 0], ["Li", "2a", 0, 0.3173, 0], ["Li", "2a", 0, 0.654, 0], ["Li", "2b", 0, 0.1601, 0.5], ["Co", "2b", 0, 0.4883, 0.5], ["Cr", "2b", 0, 0.8304, 0.5], ["O", "4c", 0.2199, 0.6559, 0.7267], ["O", "4c", 0.245, 0.3389, 0.7302], ["O", "4c", 0.2454, 0.4786, 0.273]]}}, "values": {"formation_energy_eV_per_atom": -1.955, "energy_above_hull_meV_per_atom": 61, "band_gap_eV": 0.71, "gap_is_direct": true, "least_direct_gap_eV": 0.71, "density_g_per_cm3": 3.98, "volume_Å3_per_atom": 8.17, "magnetic_order": "ferromagnetic", "kind_of_order_is_decided_in_this_method": false, "net_moment_μB_per_formula_unit": 3.0, "dimensions_of_bonding": 3, "is_polar": true, "nearest_neighbours_Å": {"Cr–O": 1.83, "Co–O": 1.85, "Li–O": 2.01}, "neighbours": {"Li1, Li2 and Li3": "6 O at 2.01 to 2.17 Å [LiO₆ octahedron, angles 81 to 100°]", "Li4": "6 O (2 at 2.01, 2 at 2.07 and 2 at 2.08 Å) [LiO₆ octahedron, angles 83 to 97°]", "Co": "6 O (2 at 1.85, 2 at 1.89 and 2 at 1.92 Å) [CoO₆ octahedron, angles 84 to 94°]", "Cr": "6 O (2 at 1.83, 2 at 1.95 and 2 at 1.97 Å) [CrO₆ octahedron, angles 81 to 97°]", "O1, O2 and O3": "1 Co at 1.85 to 1.92 Å, 1 Cr at 1.83 to 1.97 Å and 4 Li at 2.01 to 2.17 Å"}, "shortest_distances_of_other_pairs_Å": {"Li–Li": 2.68, "Li–Co": 2.75, "Li–Cr": 2.78, "Co–Cr": 2.8}, "lowest_mixture_of_other_formulas": [{"formula": "Li3CrO4", "space_group": "Pmn2_1", "share_of_atoms": 0.667, "formation_energy_eV_per_atom": -2.174, "structure_is_from": "the Materials Project"}, {"formula": "LiCoO2", "space_group": "R-3m", "share_of_atoms": 0.333, "formation_energy_eV_per_atom": -1.699, "structure_is_from": "the Materials Project"}], "energy_above_that_mixture_meV_per_atom": 61}, "notes_on_the_results": {"notes": ["Through their 6 O, Li1 to Li3 each share edges with 8 Li, 2 Co and 2 Cr, and corners with 2 Li (Li–O–Li 170 to 172°), 2 Co and 2 Cr. Through its 6 O, Li4 shares edges with 6 Li, 3 Co and 3 Cr, and corners with 6 Li (Li–O–Li 170 to 172°). Through its 6 O, Co shares edges with 9 Li and 3 Cr, and corners with 6 Li. Through its 6 O, Cr shares edges with 9 Li and 3 Co, and corners with 6 Li.", "The magnetic order is undecided, since the lowest states are too close to rank with confidence.", "Occupations of the d shells' natural orbitals, out of 1 for each spin, with U = 2.3 eV on Co and 1 eV on Cr: Co, majority 1.00 × 3, 0.57, 0.54 and minority 1.00 × 2, 0.49, 0.32, 0.19; Cr, majority 0.97 × 2, 0.43, 0.36, 0.35 and minority 0.34, 0.32, 0.21, 0.15, 0.14.", "The electrons with a U may settle in several states, and this is the lowest that a search found in this cell.", "The band gap is direct, at the zone-boundary point k = (0, 1, 0). Both edges of the gap belong to the majority spin. Here k is in the reciprocal axes of the conventional cell."]}, "run_times": {"relaxation_and_ground_state": ["The learned potential PET-OMat, first guess at the structure, which DFT may not use (12 atoms): 9 s on 4 vCPUs (AMD EPYC).", "r²SCAN+U single point, 19 runs (12 atoms): from 9 s (60 k-points, spin-polarised, light settings) to 61 s (100 k-points, spin-polarised) on 4 vCPUs, summing to 9.2 min.", "r²SCAN+U single point, 23 runs (spin-polarised): from 8 s (24 atoms, 96 k-points, light settings) to 56 s (24 atoms, 147 k-points, light settings) on 16 vCPUs, summing to 10 min.", "r²SCAN+U search for the lowest filling of the orbitals, 3 runs (12 atoms, 3×3×3 k-mesh, spin-polarised, light settings): 21 s to 2.2 min each on 4 vCPUs, summing to 4.2 min.", "r²SCAN+U relaxation, 8 runs: from 9 s (12 atoms, 448 k-points, 2 steps) to 2.0 min (12 atoms, 360 k-points, spin-polarised, 22 steps) on 16 vCPUs, summing to 6.9 min.", "r²SCAN+U single point with band energies, 3 runs (12 atoms, 448 k-points, spin-polarised): from 11 s (bands at 17 k-points) to 39 s (bands at 402 k-points) on 16 vCPUs, summing to 67 s.", "Together these used 5.8 vCPU-hours."]}}